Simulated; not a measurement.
{"formula": "LaY5In3", "space_group": "P6_3/mcm", "property": "magnetic moments under pressure", "method": {"name": "r²SCAN, from cells of slightly less and more volume with the shape and atoms relaxed, at 0 K", "program": "dft", "known_error": "In our tests of r²SCAN on three strongly magnetic metals, the net moment's fall with pressure was within 12% of the measured one in two of them, but three times too small in YFe₂, and in 29 crystals whose d ln m/d ln V was 1 or more, another meta-GGA found no magnetic order in half, and typically differed by a factor of two in the rest."}, "notes": ["The remaining notes are on the crystal's structure and ground state.", "r²SCAN can give a metal moments that are too large, or that the real one lacks, and can choose the wrong order."], "values": {"log_moment_slope_with_log_volume": 0.34, "hydrostatic_bulk_modulus_GPa": 52.7}, "structure": {"cell": {"a": 9.406, "c": 6.822}, "sites": [["La", "2b", 0, 0, 0], ["Y", "4d", "1/3", "2/3", 0], ["Y", "6g", 0.3278, 0, 0.25], ["In", "6g", 0.6564, 0, 0.25]], "relaxed_in": "r²SCAN", "starting_structure": "a calculated one from the Alexandria database"}, "ground_state": {"method": "r²SCAN", "program": "dft", "energy_above_hull_meV_per_atom": 10, "magnetic_order": "ferromagnetic"}, "notes_on_the_results": {"notes": ["With 2% less and more volume (steps of 0.02 in ln V), and the shape and atoms relaxed, in the same magnetic order, the pressure changes by +1.09 and −1.02 GPa, which is a bulk modulus of 52.7 GPa. Each 1% of volume changes a by 0.30% and c by 0.41%.", "The integral of the spin density's size, which is 0.35 μB per atom, changes by −0.70% when squeezed and by +0.64% when stretched, so d ln m/d ln V is 0.34. The net moment changes by −0.003 and +0.001 μB per formula unit."]}, "run_times": {"this_property": ["r²SCAN relaxation in a fixed cell, 5 runs (18 atoms, 216 k-points, spin-polarised): from 25 s (1 step) to 2.0 min (4 steps) on 16 vCPUs, summing to 6.6 min."]}}